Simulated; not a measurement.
{"formula": "YBO3", "space_group": "Cmcm", "property": "relaxed structure and formation energy", "method": {"name": "r²SCAN", "program": "dft", "known_error": "On oxides and halides in our tests, it missed measured formation enthalpies by 0.07 eV per atom and volumes by 1% on average. Its competing phases and elements may have used one too. Put on one zero, their energies agreed within 0.13 meV per atom in nine of ten, but about one magnetic run in fifty ended in another state."}, "notes": ["A learned potential took the relaxation's first steps, and DFT finished it. No distortion of lower symmetry was looked for, except any that an order of spins or orbitals brings, so the crystal may be unstable against one.", "The hull is built from a list of measured and predicted phases of these elements, in the same method. Most of those were relaxed by a learned potential and then loosely by DFT, which in a few left the potential's cell as it was.", "In our tests the cohesive energies of 22 transition metals missed by 0.4 eV per atom on average, and a compound carries its elements' errors in proportion.", "A label such as Y1 counts that element's sites, in the structure's order.", "The formation energy is relative to hcp Y (ferromagnetic in r²SCAN, unlike the real metal; the moments lower that metal by about 40 meV per Y atom), α-rhombohedral B and O₂ molecules.", "The relaxed crystal is itself among the listed phases, one from the Materials Project.", "The gap in r²SCAN is typically 20 to 30% too narrow, by our tests."], "structure": {"cell": {"a": 11.34, "b": 6.538, "c": 8.821}, "sites": [["Y", "4a", 0, 0, 0], ["Y", "8e", 0.3296, 0, 0], ["B", "4c", 0, 0.4241, 0.25], ["B", "8g", 0.1204, 0.7862, 0.25], ["O", "4c", 0, 0.8818, 0.25], ["O", "8f", 0, 0.3156, 0.1066], ["O", "8g", 0.1085, 0.5568, 0.25], ["O", "16h", 0.1751, 0.1587, 0.6084]], "relaxed_in": "r²SCAN", "before_relaxation": {"source": "a calculated one from the Materials Project", "space_group": "Cmcm", "cell": {"a": 11.336, "b": 6.534, "c": 8.829}, "sites": [["Y", "4a", 0, 0, 0], ["Y", "8e", 0.3295, 0, 0], ["B", "4c", 0, 0.4237, 0.25], ["B", "8g", 0.1206, 0.7863, 0.25], ["O", "4c", 0, 0.8821, 0.25], ["O", "8f", 0, 0.3152, 0.1064], ["O", "8g", 0.1086, 0.5566, 0.25], ["O", "16h", 0.1752, 0.1585, 0.6083]]}}, "values": {"formation_energy_eV_per_atom": -3.377, "energy_above_hull_meV_per_atom": 0, "cohesive_energy_eV_per_atom": 7.14, "band_gap_eV": 5.88, "gap_is_direct": false, "least_direct_gap_eV": 5.91, "density_g_per_cm3": 4.5, "volume_Å3_per_atom": 10.9, "magnetic_order": "none", "dimensions_of_bonding": 3, "is_polar": false, "nearest_neighbours_Å": {"B–O": 1.44, "Y–O": 2.25}, "neighbours": {"Y1 and Y2": "8 O at 2.25 to 2.46 Å", "B1 and B2": "4 O at 1.44 to 1.51 Å", "O1 and O3": "2 B at 1.50 to 1.51 Å (130 to 131° apart) and 2 Y at 2.34 Å", "O2 and O4": "1 B at 1.44 to 1.45 Å and 3 Y at 2.25 to 2.46 Å"}, "shortest_distances_of_other_pairs_Å": {"Y–Y": 3.73}, "lowest_mixture_of_other_formulas": [{"formula": "Y2B4O9", "space_group": "P-1", "share_of_atoms": 0.75, "formation_energy_eV_per_atom": -3.103, "structure_is_by_analogy": true}, {"formula": "Y2O3", "space_group": "Ia-3", "share_of_atoms": 0.25, "formation_energy_eV_per_atom": -3.871, "structure_is_from": "the Materials Project"}], "energy_above_that_mixture_meV_per_atom": -82}, "measured": ["Measured: volume 10.89 Å³/atom (diffraction)."], "notes_on_the_results": {"notes": ["Through its 8 O, each Y shares edges with 6 Y and 4 B, and corners with 2 Y and 2 B. Through its 4 O, each B shares edges with 4 Y, and corners with 2 Y and 2 B (B–O–B 130 to 131°).", "Another structure of this formula, one built by analogy with a form of ErBO₃, in space group C2/c, lies 1 meV per atom below the crystal, which counts as a tie, and has nearly the same volume.", "No moments survive from a start with parallel spins.", "The band gap is indirect, from Γ to the zone-boundary point k = (0.5, 0.5, 0). The least direct gap lies at the zone-boundary point k = (0.5, 0.5, 0). Here k is in the reciprocal axes of the conventional cell."]}, "run_times": {"relaxation_and_ground_state": ["r²SCAN single point, 2 runs (30 atoms): 17 s (36 k-points, spin-polarised) and 21 s (144 k-points) on 4 vCPUs.", "r²SCAN relaxation (30 atoms, 36 k-points, 4 steps): 20 s on 4 vCPUs (Intel Xeon 6975P-C).", "r²SCAN single point with band energies, 3 runs (30 atoms, 36 k-points): from 12 s (bands at 20 k-points) to 19 s (bands at 57 k-points) on 4 vCPUs, summing to 43 s.", "Together these used 6.7 vCPU-minutes."]}}